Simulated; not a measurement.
{"formula": "Fe5Al3", "space_group": "Cmmm", "property": "magnetocrystalline anisotropy and orbital moments", "method": {"name": "r²SCAN with spin–orbit coupling, in the projected form, by second variation, summed by tetrahedra, without the spins' canting", "program": "dft", "known_error": "On 20 ferromagnetic metals in our tests, given their measured structures and orders, it had the measured easy direction for 16 and the anisotropy constant within a factor of two for 10, but another order can reverse its sign. r²SCAN has no unique form for spins that can tilt. On 60 random magnets with small cells, in the DFT code but with smearing, older PAW data and coarser k-meshes, the spin–orbit part in its multicollinear form, which we trust less, differed from the projected form's by a median of 21%, and had the other sign for 6."}, "notes": ["The anisotropy is for 0 K, and includes the dipolar energy. We haven't tested the orbital moments against measurements.", "An element's sites are numbered as they come in the structure.", "The remaining notes are on the crystal's structure and ground state.", "r²SCAN puts the magnetic metals Cr, Fe and Co too low in energy beside many of their compounds, so one that has been made can seem unstable, most of all where that element is among its competing phases.", "r²SCAN can give a metal moments that are too large, or that the real one lacks, and can choose the wrong order."], "caution": "Some of these results are doubtful; see the notes after them.", "values": {"anisotropy_constant_MJ_per_m3": 0.12, "anisotropy_energy_meV_per_magnetic_atom": 0.015, "easy_axis": "a", "hard_axis": "b", "direction_is_clear_of_the_k_point_error": false, "spin_magnetisation_T": 1.42, "orbital_moments_μB": {"spins along a": {"Fe1": 0.047, "Fe2": 0.065, "Fe3": 0.067, "Al1": -0.003, "Al2": -0.003}, "spins along c": {"Fe1": 0.052, "Fe2": 0.08, "Fe3": 0.07, "Al1": -0.001, "Al2": -0.001}}}, "structure": {"cell": {"a": 5.395, "b": 8.638, "c": 4.305}, "sites": [["Fe", "2a", 0, 0, 0], ["Fe", "4e", 0.25, 0.25, 0], ["Fe", "4h", 0.2557, 0, 0.5], ["Al", "2b", 0.5, 0, 0], ["Al", "4j", 0, 0.2426, 0.5]], "relaxed_in": "r²SCAN", "starting_structure": "a calculated one from the Alexandria database"}, "ground_state": {"method": "r²SCAN", "program": "dft", "energy_above_hull_meV_per_atom": 82, "magnetic_order": "ferromagnetic"}, "notes_on_the_results": {"notes": ["Spin–orbit coupling is added to the collinear state by second variation. In r²SCAN the spin moments within atomic spheres are Fe1 2.81, Fe2 2.54, Fe3 2.50, Al1 −0.11, Al2 −0.08 μB.", "The easiest direction comes out as a. Spins along c cost 0.0147 meV per magnetic atom more, and along b, the hardest, 0.0189. The barrier between the first two is K = 0.117 MJ/m³, to within about 0.070 from the k-points and how they are summed. K is too near its error, so which direction is easier isn't settled.", "In meV per magnetic atom, the energy along c less that along a is made of +0.0239 from spin–orbit coupling in second variation with smearing, −0.0176 from removing the smearing and +0.0084 from the dipolar fields between the atoms (without a sample's shape). Half the change in each element's spin–orbit energy is Fe +0.0169, Al +0.0039. That splits what two elements cause together equally between them, and would add up to the first part if second order were exact. The shares leave out what removing the smearing adds, so they are at best a rough guide to which element causes the anisotropy.", "Orbital moments are means over a site's atoms, projected on orthogonalised (Löwdin) atomic orbitals, in second variation, and positive where parallel to the atom's spin.", "The anisotropy field 2|K|/M would be 0.208 T and the hardness 0.27, but no field, magnetic hardness or energy product is given as a value, since K's sign isn't settled.", "The dipolar part is summed over the spin density of the run without spin–orbit coupling. It leaves out each atom's field on itself, taking an atom to be all the points that lie nearest to it. With touching spheres as the atoms, it would be +0.0087 meV per magnetic atom, in place of +0.0084.", "In its projected form, r²SCAN sees the spin density only along the direction that is being tested, so a tilt of the spins away from that direction has no exchange field. Symmetry lets the spins cant when they lie along some of these directions. The projected form leaves out the energy of that canting, which can exceed the whole anisotropy, and reverse its sign.", "The finest k-mesh has 4,096 points. The directions' energies are summed on it by tetrahedra, which have no smearing but converge more slowly with the k-mesh. The density, the spin and orbital moments and the elements' shares have a Gaussian smearing of 0.1 eV. The PAW data and the cutoff, of 561 eV, are the defaults of the DFT code.", "The remaining notes are on the crystal's structure and ground state.", "Another structure of this formula, one built by analogy with a form of Ni₅Al₃, in space group Cmmm too, with much the same sites, lies 33 meV per atom below the crystal."]}, "run_times": {"this_property": ["r²SCAN single point (8 atoms, 512 k-points, spin-polarised): 66 s on 4 vCPUs (Intel Xeon).", "NumPy and SciPy, dipolar sum over the spin density: 9 s on 4 vCPUs (Intel Xeon).", "r²SCAN single point with force-theorem magnetic anisotropy, continued from the converged state (8 atoms, 512 k-points, 4,096-point k-mesh for the non-self-consistent bands, spin-polarised): 8.7 min on 4 vCPUs (Intel Xeon).", "Together these used 40 vCPU-minutes."]}}